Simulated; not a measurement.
{"formula": "C7H14CuN4S2", "space_group": "P2_1", "property": "magnetic ground state among collinear orders", "method": {"name": "r²SCAN+rVV10", "program": "dft", "known_error": "On insulators without a U in our tests, it told rightly whether a magnet has a net moment or is an antiferromagnet in 124 of 135, missed measured ordered moments by 0.4 μB on average, and gave an order to 9 of 22 that really have none. Its competing phases and elements may have used one too. Put on one zero, their energies agreed within 0.13 meV per atom in nine of ten, but about one magnetic run in fifty ended in another state."}, "notes": ["The moments are spins alone, and a site's is that within a sphere whose radius is about 0.4 of its atom's shortest bond.", "A label such as N1 counts that element's sites, in the structure's order.", "Without a U, the gap in r²SCAN+rVV10 of a compound with moments on an open d shell can be several times too narrow."], "caution": "Some of these results are doubtful; see the notes after them.", "values": {"magnetic_order": "ferromagnetic", "kind_of_order_is_decided_in_this_method": false, "net_moment_μB_per_formula_unit": 1.0, "magnetisation_T": 0.043, "site_moments_μB": {"Cu": 0.62, "N1": 0.1, "N3": 0.03, "N4": 0.04}, "list_of_orders": [{"order": "parallel spins", "energy_meV_per_magnetic_atom": 0}, {"order": "spins opposed in none of the Cu–Cu pairs at 5.04 Å, all at 6.11 Å and all at 8.94 Å", "energy_meV_per_magnetic_atom": 0.0}, {"order": "spins opposed in all of the Cu–Cu pairs at 5.04 Å, none at 6.11 Å and none at 8.94 Å", "energy_meV_per_magnetic_atom": 0.0}, {"order": "spins opposed in none of the Cu–Cu pairs at 5.04 Å, none at 6.11 Å and all at 8.94 Å", "energy_meV_per_magnetic_atom": 0.1}]}, "structure": {"cell": {"a": 8.028, "b": 6.809, "c": 10.655, "beta": 109.98}, "sites": [["Cu", "2a", 0.1641, -0.0094, 0.4123], ["C", "2a", 0.0764, 0.9567, 0.1134], ["C", "2a", 0.0839, 0.702, 0.805], ["C", "2a", 0.1227, 0.5327, 0.4628], ["C", "2a", 0.1542, 0.3601, 0.8063], ["C", "2a", 0.239, 0.0758, 0.1207], ["C", "2a", 0.3971, 0.0424, 0.2461], ["C", "2a", 0.3991, 0.0081, 0.7126], ["N", "2a", 0.0076, 0.5021, 0.7853], ["N", "2a", 0.0371, 0.4807, 0.5262], ["N", "2a", 0.3231, -0.0187, 0.598], ["N", "2a", 0.3602, 0.1153, 0.364], ["H", "2a", 0.0193, 0.3115, 0.2067], ["H", "2a", 0.0262, 0.4773, 0.9852], ["H", "2a", 0.1008, 0.2116, 0.7882], ["H", "2a", 0.1106, 0.8006, 0.1241], ["H", "2a", 0.1462, 0.7297, 0.7305], ["H", "2a", 0.1841, 0.7145, 0.9049], ["H", "2a", 0.2098, 0.2331, 0.1096], ["H", "2a", 0.2244, 0.3911, 0.7377], ["H", "2a", 0.2461, 0.3713, 0.909], ["H", "2a", 0.2767, 0.0346, 0.0348], ["H", "2a", 0.3368, 0.2635, 0.3545], ["H", "2a", 0.4291, 0.8861, 0.26], ["H", "2a", 0.4705, 0.0997, 0.4473], ["H", "2a", 0.5126, 0.119, 0.2373], ["S", "2a", 0.2421, 0.6029, 0.3744], ["S", "2a", 0.4925, 0.5388, 0.1301]], "relaxed_in": "r²SCAN+rVV10", "starting_structure": "a measured one from the Crystallography Open Database"}, "ground_state": {"method": "r²SCAN+rVV10", "program": "dft", "energy_above_hull_meV_per_atom": 182}, "notes_on_the_results": {"notes": ["By their coarse meshes of k-points, the list's energies can be several meV off.", "The lowest orders that were compared lie within 1 meV per magnetic atom of each other, so in this method the crystal would order only below about 10 K, if at all, unless other pairs of spins couple more strongly.", "Its volume ends 6% smaller than in the measured structure from which it began. The calculation leaves out thermal and zero-point expansion.", "The magnetic order is undecided, since the lowest states are too close to rank with confidence. One of them has opposed spins and no net moment, and the values are for another.", "This is the lowest state found from ten collinear starts. The list's distances and energies, per Cu, are from rougher runs with fewer k-points, on the structure relaxed from parallel spins. The gap depends on the order: in r²SCAN+rVV10 and on the same k-points, another state, with opposed spins and no net moment, has a gap that is 0.05 eV wider. The list leaves out further states, from +0.1 up."]}}